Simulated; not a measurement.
{"material": "I4/mcm Mo₅Si₃(110) on Im-3m Fe(110)", "family": "joints between two conductors", "design": {"substrate": "Fe", "film": "Mo5Si3", "fit": 1}, "method": "One abrupt interface between two stoichiometric slabs in vacuum, at 0 K, with the film strained to the substrate. Indices are on the axes of each space group's standard setting. Each crystal was relaxed beforehand in r²SCAN+rVV10 in VASP. The learned potential PET-MAD ranked its faces and endings, and with D3 chose the arrangement, and but for magnetic metals and some other magnets set the film's thinning and inner displacements and each slab's far face, which DFT holds as they are. r²SCAN+rVV10 in our DFT code (PAW, 480 eV, dipole correction) relaxed up to 6 Å on each side of the interface, and the same atoms of each slab alone, for up to three pairs of endings. The values are those of the pair with the highest work of separation less the cost of its two cuts, which is the potential's less what the bare slabs gain in DFT.", "check_against_measurements": {"summary": "The works were compared with published values for 30 pairs. The 6 pairs of solid elements, whose values rest on estimated surface energies, were 0.27 J/m² off (root mean square), but the 24 of a metal on a carbide, nitride or boride, mostly measured as liquid drops and then raised by 28% (the median by which the solid metals' calculated surface energies exceed their liquids' measured surface tensions), were 1.3 J/m² too high on average, and their differences hardly beat predicting none (1.15 against 1.26 J/m²). The work functions of 41 faces, nearly all of elements, were 0.31 eV off, and 0.11 eV too low on average. Works between other compounds, and the distance, are unchecked. About a fifth of the library was added after this comparison: most of its magnets, ordered alloys and semimetals, every crystal of over 24 atoms, and those with Pr, Nd or a noble gas.", "properties": {"work of separation": {"bar": "missed, with an error in a change of 1.18 J/m², against a bar of 0.45 and 1.44 for predicting no change", "least_change_taken_as_resolved": "1.45 J/m²"}, "contact potential": {"bar": "missed, with an error in a change of 0.41 eV, against a bar of 0.30 and 0.82 for predicting no change", "least_change_taken_as_resolved": "0.45 eV"}}}, "warnings": ["Nothing tests how far the two crystals would react in time, or whether this interface could be grown. Other faces, endings or oxygen contents can give very different values."], "substrate": {"formula": "Fe", "space_group": "Im-3m", "lattice_lengths_A": [2.855, 2.855, 2.855], "face": "(110)", "cells_in_the_ending": 1, "outer_planes_before_relaxing": "Fe, Fe at 2.0 Å", "bare_work_function_eV": 5.02}, "film": {"formula": "Mo5Si3", "space_group": "I4/mcm", "lattice_lengths_A": [9.634, 9.634, 4.892], "face": "(110)", "cells_in_the_ending": 1, "outer_planes_before_relaxing": "Mo₂Si, Mo₂ at 1.0 Å, Mo₂Si₂ at 2.4 Å", "on_the_relaxed_bare_face": "each element's outermost atom lies at a depth of 0.0 Å for Si and 0.2 Å for Mo", "note": "The lattice lengths are the unstrained crystal's, and the bare levels the strained film's.", "bare_work_function_eV": 4.46}, "fit": "1 cell of Mo₅Si₃(110) on 6 of Fe(110), with [001] along [1-1-1], in 34.6 Å² and 68 atoms; the film is strained by +2.7% and +1.1% in the plane and −1.2% along its normal", "values": {"work_of_separation_J_per_m2": 4.54, "shortest_distance_across_A": 2.27, "contact_potential_eV": -0.56}, "standard_errors": {"work_of_separation_J_per_m2": 0.05, "contact_potential_eV": 0.23, "shortest_distance_across_A": 0.01}, "definitions": {"work_of_separation_J_per_m2": "The energy to part the interface into two relaxed slabs, with the film still strained.", "shortest_distance_across_A": "The shortest distance between an atom of the substrate and one of the film.", "contact_potential_eV": "The film's work function less the substrate's, on the bare faces that join.", "standard_errors": "Rough allowances for tied endings, a field in a slab, charge in r²SCAN's bands or a semimetal's gap on the k-mesh. They aren't statistical, and leave out the method's own error."}, "search": ["the learned potential PET-MAD, with D3's dispersion, relaxed 32 placings of 3 pairs of endings, and has a work of separation of 5.28 J/m² for this one", "Mo₅Si₃ ends, before relaxing and in one cell of its face, in Mo₂Si, Mo₂ at 1.0 Å, Mo₂Si₂ at 2.4 Å", "the potential has no spin, and was given Cr in place of Fe", "in the search, ferromagnetic Fe kept its bulk's structure throughout"], "other_endings": ["in the same DFT with Mo₅Si₃ ending in Si₂, Mo₂Si at 1.0 Å, Mo₂ at 2.0 Å, which ranks 0.11 J/m² behind: contact potential −0.10 eV and work of separation 4.44 J/m², with a bare work function of 4.92 eV for Mo₅Si₃ and Si–Fe nearest across (its joined cell's furthest atom, of Si, moved 0.23 Å)", "in the same DFT with Mo₅Si₃ ending in Si, Mo₂Si at 1.0 Å, Mo₂ at 2.0 Å (the cut goes through a plane of Si₂, and leaves it partly filled, with Si), which ranks 0.15 J/m² behind: contact potential −0.17 eV and work of separation 4.52 J/m², with a bare work function of 4.85 eV for Mo₅Si₃ and Si–Fe nearest across (its joined cell's furthest atom, of Si, moved 0.36 Å)", "another pair of endings ties with the first, in this ranking or in the potential's alone, so its values could have come first"], "bonding": "shortest distance across 2.27 Å (Mo–Fe, the film's atom first); contacts within 1.17 times their covalent radii and 0.7 Å of both atoms' shortest: Mo–Fe 31.8 per nm² at 2.27–3.24 Å, Si–Fe 8.7 per nm² at 2.40–2.54 Å", "structure": {"cell_A": [[4.945, 0.0, 0.0], [-2.472, 6.993, 0.0], [0.0, 0.0, 38.4]], "symbols": "Fe Fe Fe Fe Fe Fe Fe Fe Fe Fe Fe Fe Fe Fe Fe Fe Fe Fe Fe Fe Fe Fe Fe Fe Fe Fe Fe Fe Fe Fe Fe Fe Fe Fe Fe Fe Si Si Mo Mo Si Mo Mo Mo Mo Si Si Mo Mo Si Mo Mo Si Si Mo Mo Si Mo Mo Mo Mo Si Si Mo Mo Si Mo Mo", "substrate_atoms": 36, "positions_from_the_learned_potential_A": [[0.82, 1.17, 7.04], [0.0, 0.0, 9.06], [0.82, 1.17, 11.08], [0.0, 0.0, 13.1], [0.82, 1.17, 15.11], [0.0, 0.0, 17.13], [-0.0, 3.5, 7.04], [-0.82, 2.33, 9.06], [-0.0, 3.5, 11.08], [-0.82, 2.33, 13.1], [-0.0, 3.5, 15.11], [-0.82, 2.33, 17.13], [-0.82, 5.83, 7.04], [-1.65, 4.66, 9.06], [-0.82, 5.83, 11.08], [-1.65, 4.66, 13.1], [-0.82, 5.83, 15.11], [-1.65, 4.66, 17.13], [3.3, 1.17, 7.04], [2.47, -0.0, 9.06], [3.3, 1.17, 11.08], [2.47, -0.0, 13.1], [3.3, 1.17, 15.11], [2.47, -0.0, 17.13], [2.47, 3.5, 7.04], [1.65, 2.33, 9.06], [2.47, 3.5, 11.08], [1.65, 2.33, 13.1], [2.47, 3.5, 15.11], [1.65, 2.33, 17.13], [1.65, 5.83, 7.04], [0.82, 4.66, 9.06], [1.65, 5.83, 11.08], [0.82, 4.66, 13.1], [1.65, 5.83, 15.11], [0.82, 4.66, 17.13], [2.4, 2.89, 31.36], [-0.07, 2.89, 31.35], [3.64, 0.76, 30.37], [1.17, 5.01, 30.37], [-1.3, 6.38, 30.36], [-1.31, 3.97, 29.39], [1.17, 1.8, 29.39], [2.4, 6.38, 28.02], [-0.07, 6.38, 28.02], [3.64, 1.74, 28.04], [1.16, 4.03, 28.04], [1.17, 1.85, 26.7], [-1.3, 3.92, 26.7], [-1.3, 6.38, 25.78], [1.17, 4.97, 25.66], [3.64, 0.79, 25.66], [-0.07, 2.88, 24.68], [2.4, 2.88, 24.68], [1.17, 0.79, 23.73], [-1.3, 4.98, 23.68], [1.15, 6.38, 23.62], [1.17, 3.95, 22.63], [3.64, 1.83, 22.65], [-0.06, 6.41, 21.36], [2.41, 6.43, 21.38], [1.19, 1.76, 21.42], [-1.3, 3.96, 21.33], [3.53, 1.87, 19.74], [1.22, 3.87, 19.94], [1.3, 6.25, 19.08], [-1.1, 5.17, 19.15], [0.98, 0.96, 19.12]], "relaxed_positions_A": [[0.82, 1.17, 7.04], [0.0, 0.0, 9.06], [0.82, 1.17, 11.08], [0.03, 0.02, 13.09], [0.89, 1.22, 15.17], [-0.01, -0.01, 17.09], [0.0, 3.5, 7.04], [-0.82, 2.33, 9.06], [0.0, 3.5, 11.08], [-0.8, 2.34, 13.11], [0.05, 3.52, 15.16], [-0.57, 2.46, 17.42], [-0.82, 5.83, 7.04], [-1.65, 4.66, 9.06], [-0.82, 5.83, 11.08], [-1.63, 4.67, 13.07], [-0.77, 5.9, 15.0], [-1.57, 4.7, 16.78], [3.3, 1.17, 7.04], [2.47, 0.0, 9.06], [3.3, 1.17, 11.08], [2.51, 0.03, 13.07], [3.38, 1.22, 15.16], [2.47, 0.06, 17.09], [2.47, 3.5, 7.04], [1.65, 2.33, 9.06], [2.47, 3.5, 11.08], [1.66, 2.33, 13.1], [2.48, 3.48, 15.06], [1.9, 2.47, 17.35], [1.65, 5.83, 7.04], [0.82, 4.66, 9.06], [1.65, 5.83, 11.08], [0.84, 4.67, 13.08], [1.68, 5.85, 15.08], [0.91, 4.71, 17.23], [2.27, 2.81, 31.38], [-0.2, 2.81, 31.37], [3.51, 0.68, 30.39], [1.04, 4.93, 30.39], [-1.43, 6.3, 30.39], [-1.43, 3.89, 29.42], [1.04, 1.72, 29.41], [2.28, 6.3, 28.04], [-0.2, 6.3, 28.04], [3.52, 1.66, 28.06], [1.04, 3.95, 28.06], [1.04, 1.77, 26.72], [-1.43, 3.84, 26.72], [-1.43, 6.3, 25.8], [1.04, 4.9, 25.69], [3.51, 0.71, 25.69], [-0.19, 2.8, 24.7], [2.28, 2.8, 24.7], [1.03, 0.72, 23.72], [-1.42, 4.88, 23.7], [1.05, 6.31, 23.63], [1.04, 3.86, 22.65], [3.51, 1.77, 22.65], [-0.19, 6.31, 21.38], [2.27, 6.3, 21.38], [1.03, 1.67, 21.41], [-1.44, 3.94, 21.33], [3.49, 1.81, 19.9], [1.01, 3.76, 19.93], [1.08, 6.26, 19.09], [-1.41, 4.92, 19.04], [1.03, 0.74, 19.15]], "largest_force_eV_per_A": 0.046}, "run_times": ["structure search with the learned potential PET-MAD and D3 (68 atoms): 114 s on 16 vCPUs (AMD EPYC).", "r²SCAN+rVV10 relaxation of a slab in our DFT code, 7 runs (32 to 68 atoms): 24 to 733 s each on 16 vCPUs (AMD EPYC, Intel Xeon).", "r²SCAN+rVV10 single point of a slab in our DFT code, 2 runs (68 atoms): 4,243 to 5,011 s each on 16 vCPUs (AMD EPYC).", "r²SCAN+rVV10 single point of a slab in our DFT code, 5 runs (32 to 68 atoms): 31 to 781 s each on 16 vCPUs (AMD EPYC, Intel Xeon)."]}